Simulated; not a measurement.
{"formula": "K3VO3S", "space_group": "P2_1/m", "property": "band gap", "method": {"name": "HSE06, without phonons or spin–orbit coupling, but for the values that name the coupling", "program": "dft"}, "notes": ["Coordinates of k are in the reciprocal axes of the conventional cell."], "values": {"band_gap_eV": 4.34, "gap_type": "indirect", "valence_top_at": "zone-boundary point k = (0.5, 0, −0.5)", "conduction_bottom_at": "Γ", "least_direct_gap_eV": 4.38, "least_direct_gap_at": "Γ", "band_gap_with_spin_orbit_eV": 4.34}, "structure": {"cell": {"a": 6.595, "b": 5.872, "c": 8.77, "beta": 103.12}, "sites": [["K", "2e", 0.1865, 0.25, 0.0313], ["K", "2e", 0.2551, 0.25, 0.4996], ["K", "2e", 0.7194, 0.25, 0.223], ["V", "2e", 0.8019, 0.25, 0.709], ["O", "2e", 0.6891, 0.25, 0.5157], ["O", "4f", 0.0485, 0.5161, 0.2425], ["S", "2e", 0.5556, 0.25, 0.8475]], "relaxed_in": "r²SCAN", "starting_structure": "a calculated one from the Materials Project"}, "ground_state": {"method": "r²SCAN", "program": "dft", "energy_above_hull_meV_per_atom": 0, "band_gap_eV": 3.41, "magnetic_order": "none"}, "notes_on_the_results": {"notes": ["Spin–orbit coupling doesn't change the gap in r²SCAN on this structure, and so is taken not to change HSE06's."], "on_the_method": {"known_error": "In our tests on 35 oxides of early transition metals to which it gave over 4 eV, HSE06's gap was always wider than the measured one, mostly an edge of absorption, by 1.0 eV on average."}}, "run_times": {"this_property": ["HSE06 single point with band energies (16 atoms, 18 k-points, bands at 7 k-points): 25 s on 16 vCPUs (AMD EPYC).", "r²SCAN+SOC single point with band energies (16 atoms, 36 k-points, with a search for the band edges over many further k-points): 15 s on 16 vCPUs (AMD EPYC).", "Together these used 11 vCPU-minutes.", "Of these, the runs added for a study of the band edges with spin–orbit coupling (methods run: r²SCAN+SOC) used 4.0 vCPU-minutes.", "A calculation may also rest on runs that weren't added for it."]}}